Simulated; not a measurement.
{"material": "Fd-3m ScNi₂(111) on P6/mmm TaB₂(10-11)", "family": "joints between two conductors", "design": {"substrate": "TaB2", "film": "ScNi2", "fit": 1}, "method": "One abrupt interface between two stoichiometric slabs in vacuum, at 0 K, with the film strained to the substrate. Indices are on the axes of each space group's standard setting. Each crystal was relaxed beforehand in r²SCAN+rVV10 in VASP. The learned potential PET-MAD ranked its faces and endings, and with D3 chose the arrangement, and but for magnetic metals and some other magnets set the film's thinning and inner displacements and each slab's far face, which DFT holds as they are. r²SCAN+rVV10 in our DFT code (PAW, 480 eV, dipole correction) relaxed up to 6 Å on each side of the interface, and the same atoms of each slab alone, for up to three pairs of endings. The values are those of the pair with the highest work of separation less the cost of its two cuts, which is the potential's less what the bare slabs gain in DFT.", "check_against_measurements": {"summary": "The works were compared with published values for 30 pairs. The 6 pairs of solid elements, whose values rest on estimated surface energies, were 0.27 J/m² off (root mean square), but the 24 of a metal on a carbide, nitride or boride, mostly measured as liquid drops and then raised by 28% (the median by which the solid metals' calculated surface energies exceed their liquids' measured surface tensions), were 1.3 J/m² too high on average, and their differences hardly beat predicting none (1.15 against 1.26 J/m²). The work functions of 41 faces, nearly all of elements, were 0.31 eV off, and 0.11 eV too low on average. Works between other compounds, and the distance, are unchecked. About a fifth of the library was added after this comparison: most of its magnets, ordered alloys and semimetals, every crystal of over 24 atoms, and those with Pr, Nd or a noble gas.", "properties": {"work of separation": {"bar": "missed, with an error in a change of 1.18 J/m², against a bar of 0.45 and 1.44 for predicting no change", "least_change_taken_as_resolved": "1.45 J/m²"}, "contact potential": {"bar": "missed, with an error in a change of 0.41 eV, against a bar of 0.30 and 0.82 for predicting no change", "least_change_taken_as_resolved": "0.45 eV"}}}, "warnings": ["Nothing tests how far the two crystals would react in time, or whether this interface could be grown. Other faces, endings or oxygen contents can give very different values."], "substrate": {"formula": "TaB2", "space_group": "P6/mmm", "lattice_lengths_A": [3.082, 3.082, 3.31], "face": "(10-11)", "cells_in_the_ending": 1, "outer_planes_before_relaxing": "B, Ta at 0.3 Å, B at 0.7 Å, B at 2.1 Å", "on_the_relaxed_bare_face": "each element's outermost atom lies at a depth of 0.0 Å for B and 0.4 Å for Ta", "bare_work_function_eV": 4.5}, "film": {"formula": "ScNi2", "space_group": "Fd-3m", "lattice_lengths_A": [6.838, 6.838, 6.838], "face": "(111)", "cells_in_the_ending": 1, "outer_planes_before_relaxing": "Ni₃, Sc at 1.5 Å, Ni at 2.0 Å, Sc at 2.5 Å", "on_the_relaxed_bare_face": "each element's outermost atom lies at a depth of 0.0 Å for Ni and 1.2 Å for Sc", "note": "The lattice lengths are the unstrained crystal's, and the bare levels the strained film's.", "bare_work_function_eV": 4.82}, "fit": "4 cells of ScNi₂(111) on 6 of TaB₂(10-11), with [1-21] along [10-1-2], in 78.6 Å² and 180 atoms; the film is strained by +1.6% and −4.4% in the plane and +1.2% along its normal", "values": {"work_of_separation_J_per_m2": 4.17, "shortest_distance_across_A": 2.04, "contact_potential_eV": 0.32}, "standard_errors": {}, "definitions": {"work_of_separation_J_per_m2": "The energy to part the interface into two relaxed slabs, with the film still strained.", "shortest_distance_across_A": "The shortest distance between an atom of the substrate and one of the film.", "contact_potential_eV": "The film's work function less the substrate's, on the bare faces that join."}, "search": ["the learned potential PET-MAD, with D3's dispersion, relaxed 48 placings of 3 pairs of endings, and has a work of separation of 4.62 J/m² for this one", "TaB₂ ends, before relaxing and in one cell of its face, in B, Ta at 0.3 Å, B at 0.7 Å, B at 2.1 Å", "ScNi₂ ends, before relaxing and in one cell of its face, in Ni₃, Sc at 1.5 Å, Ni at 2.0 Å, Sc at 2.5 Å"], "other_endings": ["in the same DFT with ScNi₂ ending in Sc, Ni at 0.5 Å, Sc at 1.0 Å, Ni₃ at 2.5 Å, which ranks 0.57 J/m² behind: contact potential −0.78 eV and work of separation 3.61 J/m², with a bare work function of 3.72 eV for ScNi₂ and Ni–B nearest across (its joined cell's furthest atom, of Sc, moved 0.58 Å)"], "bonding": "shortest distance across 2.04 Å (Ni–B, the film's atom first); contacts within 1.17 times their covalent radii and 0.7 Å of both atoms' shortest: Ni–B 22.9 per nm² at 2.04–2.24 Å, Ni–Ta 12.7 per nm² at 2.44–2.67 Å", "structure": {"cell_A": [[0.0, 8.505, 0.0], [-9.246, 0.0, 0.0], [0.0, 0.0, 38.4]], "symbols": "B Ta B B Ta B B Ta B B Ta B B Ta B B Ta B B Ta B B Ta B B Ta B B Ta B B Ta B B Ta B B Ta B B Ta B B Ta B B Ta B B Ta B B Ta B B Ta B B Ta B B Ta B B Ta B B Ta B B Ta B B Ta B B Ta B B Ta B B Ta B B Ta B B Ta B B Ta B B Ta B B Ta B B Ta B B Ta B B Ta B Sc Ni Sc Ni Ni Ni Sc Ni Sc Ni Ni Ni Sc Ni Sc Ni Ni Ni Sc Ni Sc Ni Ni Ni Sc Ni Sc Ni Ni Ni Sc Ni Sc Ni Ni Ni Sc Ni Sc Ni Ni Ni Sc Ni Sc Ni Ni Ni Sc Ni Sc Ni Ni Ni Sc Ni Sc Ni Ni Ni Sc Ni Sc Ni Ni Ni Sc Ni Sc Ni Ni Ni", "substrate_atoms": 108, "positions_from_the_learned_potential_A": [[-6.16, 1.84, 7.66], [-4.62, 0.06, 8.07], [-4.62, 2.49, 7.94], [-4.62, 3.59, 9.71], [-6.16, 1.77, 10.06], [-6.16, 4.18, 10.38], [-4.62, 1.07, 11.78], [-4.62, 3.48, 12.12], [-6.16, 1.63, 12.47], [-6.16, 2.75, 13.85], [-4.62, 0.9, 14.2], [-4.62, 3.3, 14.55], [-6.16, 0.19, 15.92], [-6.16, 2.59, 16.28], [-4.63, 0.76, 16.65], [-4.63, 1.89, 18.16], [-6.2, 0.07, 18.28], [-6.22, 2.48, 18.74], [-7.7, 6.09, 7.66], [-6.16, 4.31, 8.07], [-6.16, 6.74, 7.94], [-6.16, 7.84, 9.71], [-7.7, 6.02, 10.06], [-7.7, 8.43, 10.38], [-6.16, 5.32, 11.78], [-6.16, 7.73, 12.12], [-7.7, 5.88, 12.47], [-7.7, 7.0, 13.85], [-6.16, 5.15, 14.18], [-6.16, 7.56, 14.55], [-7.7, 4.44, 15.88], [-7.7, 6.84, 16.26], [-6.15, 5.0, 16.58], [-6.16, 6.14, 17.96], [-7.71, 4.31, 18.2], [-7.67, 6.75, 18.67], [-3.08, 1.84, 7.66], [-1.54, 0.06, 8.07], [-1.54, 2.49, 7.94], [-1.54, 3.59, 9.71], [-3.08, 1.77, 10.06], [-3.08, 4.18, 10.38], [-1.54, 1.07, 11.78], [-1.54, 3.48, 12.12], [-3.08, 1.63, 12.47], [-3.08, 2.75, 13.85], [-1.55, 0.9, 14.18], [-1.55, 3.3, 14.55], [-3.09, 0.18, 15.93], [-3.09, 2.59, 16.3], [-1.55, 0.75, 16.58], [-1.54, 1.89, 17.95], [-3.07, 0.03, 18.3], [-3.05, 2.46, 18.75], [-4.62, 6.09, 7.66], [-3.08, 4.31, 8.07], [-3.08, 6.74, 7.94], [-3.08, 7.84, 9.71], [-4.62, 6.02, 10.06], [-4.62, 8.43, 10.38], [-3.08, 5.32, 11.78], [-3.08, 7.73, 12.12], [-4.62, 5.88, 12.47], [-4.62, 7.0, 13.85], [-3.08, 5.15, 14.2], [-3.08, 7.56, 14.55], [-4.61, 4.43, 15.93], [-4.61, 6.84, 16.3], [-3.08, 5.01, 16.65], [-3.08, 6.14, 18.16], [-4.64, 4.28, 18.3], [-4.66, 6.71, 18.75], [-9.24, 1.84, 7.66], [-7.7, 0.06, 8.07], [-7.7, 2.49, 7.94], [-7.7, 3.59, 9.71], [-9.24, 1.77, 10.06], [-9.25, 4.18, 10.38], [-7.7, 1.07, 11.78], [-7.7, 3.48, 12.12], [-9.25, 1.63, 12.47], [-0.0, 2.75, 13.85], [-7.7, 0.9, 14.18], [-7.7, 3.3, 14.53], [-0.0, 0.18, 15.88], [-0.01, 2.59, 16.26], [-7.7, 0.77, 16.58], [-7.74, 1.89, 18.05], [-9.24, 0.06, 18.2], [-0.04, 2.49, 18.67], [-1.54, 6.09, 7.66], [-9.24, 4.31, 8.07], [-9.24, 6.74, 7.94], [-9.24, 7.84, 9.71], [-1.54, 6.02, 10.06], [-1.54, 8.43, 10.38], [-9.25, 5.32, 11.78], [-9.25, 7.73, 12.12], [-1.54, 5.88, 12.47], [-1.54, 7.0, 13.85], [-0.01, 5.15, 14.18], [-0.0, 7.55, 14.53], [-1.55, 4.44, 15.92], [-1.54, 6.84, 16.28], [-0.0, 5.02, 16.58], [-9.22, 6.14, 18.05], [-1.5, 4.32, 18.28], [-1.49, 6.73, 18.74], [-7.33, 7.71, 30.74], [-7.33, 2.1, 30.2], [-0.39, 0.71, 29.62], [-6.17, 2.83, 28.23], [-8.49, 2.83, 28.24], [-7.33, 0.69, 28.23], [-0.4, 0.7, 26.7], [-7.33, 7.81, 26.23], [-7.33, 2.17, 25.72], [-1.55, 0.04, 24.22], [-8.48, 0.04, 24.22], [-0.38, 2.18, 24.24], [-7.33, 2.1, 22.76], [-0.37, 0.83, 22.21], [-7.41, 7.81, 21.33], [-8.31, 1.47, 20.15], [-6.06, 1.44, 20.5], [-7.07, 3.57, 20.42], [-2.71, 7.71, 30.74], [-2.7, 2.1, 30.2], [-5.02, 0.71, 29.62], [-1.55, 2.83, 28.23], [-3.87, 2.83, 28.24], [-2.71, 0.69, 28.23], [-5.02, 0.7, 26.7], [-2.71, 7.81, 26.23], [-2.71, 2.17, 25.72], [-6.18, 0.04, 24.29], [-3.85, 0.04, 24.32], [-5.01, 2.17, 24.28], [-2.63, 2.21, 22.72], [-4.96, 0.73, 22.39], [-2.72, 7.93, 21.69], [-3.81, 1.45, 20.37], [-1.46, 1.59, 19.97], [-2.81, 3.62, 20.41], [-0.39, 3.46, 30.74], [-0.39, 6.35, 30.2], [-2.7, 4.96, 29.62], [-8.48, 7.08, 28.23], [-1.56, 7.08, 28.24], [-0.4, 4.94, 28.23], [-2.71, 4.95, 26.7], [-0.4, 3.55, 26.23], [-0.4, 6.42, 25.72], [-3.87, 4.29, 24.32], [-1.55, 4.29, 24.29], [-2.71, 6.42, 24.28], [-0.4, 6.35, 22.76], [-2.76, 4.98, 22.39], [-0.3, 3.56, 21.31], [-1.67, 5.7, 20.5], [-8.66, 5.73, 20.13], [-0.65, 7.83, 20.42], [-5.02, 3.46, 30.74], [-5.01, 6.35, 30.2], [-7.33, 4.96, 29.62], [-3.86, 7.08, 28.23], [-6.18, 7.08, 28.24], [-5.02, 4.94, 28.23], [-7.33, 4.95, 26.7], [-5.02, 3.55, 26.23], [-5.02, 6.42, 25.72], [-8.49, 4.29, 24.22], [-6.18, 4.3, 24.21], [-7.34, 6.43, 24.24], [-5.08, 6.46, 22.72], [-7.36, 5.08, 22.21], [-5.0, 3.67, 21.7], [-6.26, 5.84, 19.97], [-3.92, 5.7, 20.38], [-4.91, 7.87, 20.41]], "relaxed_positions_A": [[-6.16, 1.84, 7.66], [-4.62, 0.06, 8.07], [-4.62, 2.49, 7.94], [-4.62, 3.59, 9.71], [-6.16, 1.77, 10.06], [-6.16, 4.18, 10.38], [-4.62, 1.07, 11.78], [-4.62, 3.48, 12.12], [-6.16, 1.63, 12.47], [-6.16, 2.75, 13.85], [-4.62, 0.91, 14.21], [-4.62, 3.31, 14.56], [-6.16, 0.2, 15.94], [-6.17, 2.58, 16.28], [-4.63, 0.76, 16.68], [-4.63, 1.9, 18.17], [-6.2, 0.06, 18.3], [-6.21, 2.48, 18.77], [-7.7, 6.09, 7.66], [-6.16, 4.31, 8.07], [-6.16, 6.74, 7.94], [-6.16, 7.84, 9.71], [-7.7, 6.02, 10.06], [-7.7, 8.43, 10.38], [-6.16, 5.32, 11.78], [-6.16, 7.73, 12.12], [-7.7, 5.88, 12.47], [-7.7, 7.0, 13.85], [-6.15, 5.16, 14.19], [-6.16, 7.56, 14.56], [-7.71, 4.44, 15.89], [-7.7, 6.84, 16.25], [-6.16, 4.99, 16.6], [-6.16, 6.15, 17.97], [-7.71, 4.31, 18.21], [-7.67, 6.75, 18.7], [-3.08, 1.84, 7.66], [-1.54, 0.06, 8.07], [-1.54, 2.49, 7.94], [-1.54, 3.59, 9.71], [-3.08, 1.77, 10.06], [-3.08, 4.18, 10.38], [-1.54, 1.07, 11.78], [-1.54, 3.48, 12.12], [-3.08, 1.63, 12.47], [-3.08, 2.75, 13.85], [-1.55, 0.91, 14.18], [-1.55, 3.31, 14.56], [-3.09, 0.19, 15.95], [-3.08, 2.58, 16.3], [-1.55, 0.74, 16.6], [-1.54, 1.9, 17.97], [-3.08, 0.03, 18.31], [-3.05, 2.46, 18.78], [-4.62, 6.09, 7.66], [-3.08, 4.31, 8.07], [-3.08, 6.74, 7.94], [-3.08, 7.84, 9.71], [-4.62, 6.02, 10.06], [-4.62, 8.43, 10.38], [-3.08, 5.32, 11.78], [-3.08, 7.73, 12.12], [-4.62, 5.88, 12.47], [-4.62, 7.0, 13.85], [-3.08, 5.16, 14.21], [-3.08, 7.56, 14.56], [-4.61, 4.44, 15.95], [-4.62, 6.83, 16.3], [-3.08, 5.01, 16.68], [-3.07, 6.16, 18.17], [-4.63, 4.29, 18.31], [-4.66, 6.71, 18.78], [-9.24, 1.84, 7.66], [-7.7, 0.06, 8.07], [-7.7, 2.49, 7.94], [-7.7, 3.59, 9.71], [-9.24, 1.77, 10.06], [-9.25, 4.18, 10.38], [-7.7, 1.07, 11.78], [-7.7, 3.48, 12.12], [-9.25, 1.63, 12.47], [0.0, 2.75, 13.85], [-7.7, 0.9, 14.18], [-7.7, 3.31, 14.54], [-0.0, 0.19, 15.89], [-0.01, 2.59, 16.25], [-7.71, 0.76, 16.6], [-7.74, 1.9, 18.06], [-9.24, 0.05, 18.21], [-0.04, 2.49, 18.7], [-1.54, 6.09, 7.66], [-9.24, 4.31, 8.07], [-9.24, 6.74, 7.94], [-9.24, 7.84, 9.71], [-1.54, 6.02, 10.06], [-1.54, 8.43, 10.38], [-9.25, 5.32, 11.78], [-9.25, 7.73, 12.12], [-1.54, 5.88, 12.47], [-1.54, 7.0, 13.85], [-0.01, 5.16, 14.18], [-0.0, 7.56, 14.54], [-1.55, 4.45, 15.94], [-1.53, 6.84, 16.28], [0.0, 5.02, 16.6], [-9.21, 6.15, 18.05], [-1.51, 4.31, 18.3], [-1.49, 6.74, 18.77], [-7.32, 7.73, 30.8], [-7.32, 2.11, 30.26], [-0.39, 0.72, 29.68], [-6.17, 2.84, 28.3], [-8.49, 2.85, 28.3], [-7.32, 0.71, 28.29], [-0.39, 0.72, 26.76], [-7.33, 7.82, 26.29], [-7.32, 2.19, 25.78], [-1.54, 0.05, 24.26], [-8.48, 0.04, 24.25], [-0.38, 2.19, 24.29], [-7.33, 2.09, 22.81], [-0.37, 0.85, 22.23], [-7.42, 7.82, 21.34], [-8.31, 1.47, 20.18], [-6.05, 1.46, 20.55], [-7.07, 3.57, 20.44], [-2.7, 7.73, 30.8], [-2.7, 2.11, 30.26], [-5.01, 0.72, 29.68], [-1.55, 2.84, 28.3], [-3.86, 2.85, 28.3], [-2.7, 0.71, 28.29], [-5.01, 0.72, 26.76], [-2.7, 7.82, 26.29], [-2.7, 2.19, 25.78], [-6.17, 0.04, 24.33], [-3.84, 0.05, 24.36], [-5.01, 2.18, 24.33], [-2.63, 2.24, 22.78], [-4.96, 0.75, 22.43], [-2.7, 7.95, 21.74], [-3.8, 1.47, 20.43], [-1.47, 1.6, 20.0], [-2.82, 3.63, 20.44], [-0.39, 3.48, 30.8], [-0.39, 6.37, 30.26], [-2.7, 4.97, 29.68], [-8.48, 7.1, 28.3], [-1.55, 7.1, 28.3], [-0.39, 4.96, 28.29], [-2.7, 4.97, 26.76], [-0.39, 3.57, 26.29], [-0.39, 6.44, 25.78], [-3.87, 4.3, 24.36], [-1.54, 4.29, 24.33], [-2.71, 6.43, 24.33], [-0.39, 6.34, 22.81], [-2.76, 5.0, 22.43], [-0.3, 3.57, 21.34], [-1.67, 5.71, 20.55], [-8.65, 5.73, 20.17], [-0.65, 7.83, 20.44], [-5.01, 3.48, 30.8], [-5.01, 6.37, 30.26], [-7.32, 4.97, 29.68], [-3.86, 7.1, 28.3], [-6.17, 7.1, 28.3], [-5.01, 4.96, 28.29], [-7.33, 4.97, 26.76], [-5.01, 3.57, 26.29], [-5.01, 6.44, 25.78], [-8.48, 4.29, 24.25], [-6.18, 4.3, 24.26], [-7.34, 6.44, 24.28], [-5.09, 6.49, 22.78], [-7.34, 5.1, 22.23], [-5.01, 3.69, 21.74], [-6.25, 5.85, 20.01], [-3.91, 5.72, 20.44], [-4.9, 7.88, 20.44]], "largest_force_eV_per_A": 0.014}, "run_times": ["structure search with the learned potential PET-MAD and D3 (180 atoms): 324 s on 16 vCPUs (AMD EPYC).", "r²SCAN+rVV10 relaxation of a slab in our DFT code, 5 runs (72 to 180 atoms): 39 to 462 s each on 16 vCPUs (AMD EPYC, Intel Xeon).", "r²SCAN+rVV10 single point of a slab in our DFT code, 5 runs (72 to 180 atoms): 48 to 867 s each on 16 vCPUs (AMD EPYC, Intel Xeon)."]}